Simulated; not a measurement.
{"material": "amorphous SiO₂/largely crystalline HfO₂ with an oxide layer of 50% Li and 50% Nb", "family": "dipole layers between amorphous silica and largely crystalline hafnia", "design": {"dopant": "Li", "codopant": "Nb", "share": 50}, "added_cations_1e14_per_cm2": {"Li": 3.63, "Nb": 3.63}, "method": "Learned potentials made this structure. NEP89 quenched the two films, and PET-MAD relaxed them, and then, with every mass set to 25 u, melted the middle of the stack at 5000 K, held it at 3200 K for 4.5 ps, cooled it to 1400 K in 9 ps and then to 100 K, and relaxed it. r²SCAN at 500 eV (PAW, Γ point, dipole correction) then relaxed it for up to 12 steps, towards 0.12 eV/Å. Atoms tagged 0 stayed where the potentials put them, and those tagged 2 moved as one body. The undoped stacks' and crystalline oxides' values were calculated beforehand in the DFT code, with the same PAW files. A threshold shift is the vacuum step of a blank, which is the same stack with a layer of HfO₂, less this stack's.", "check_against_measurements": "This method missed its check: for six elements, differences between mean shifts were 0.32 V off, where 0.25 was allowed and predicting no change gives 0.44. That supports a large change's direction, and not its size. The other quantities are unchecked. No measured shift was compared for Li. No measured shift was compared for Nb.", "limits": "There is no silicon channel, gate metal or fixed charge, and the layer was put at the interface by hand. The potentials have no explicit long-range electrostatics. PET-MAD's energies favour large dipoles more than r²SCAN's do, so it probably exaggerates differences between layers. The slab's free faces can set its gap. The melt's height is fixed by an assumed volume for each oxide, which the added thickness mostly repeats.", "note": "This is one small glass. Its step scatters from glass to glass by 0.6 to 1.2 V, depending on the layer, so only the mean of many is a prediction. A state's shares are as the DFT code divides it among the atoms, and another division would give other shares.", "zero_of_the_shifts": "The blank only adds HfO₂ to HfO₂, which should shift nothing, yet its vacuum step lies 0.26 ± 0.05 V from that of the stack with no layer, for an unknown cause. So the zero of these shifts is unsure by about that much, and those from the blank were mostly more negative than the measured ones.", "threshold_shift_of_all_cells_V": {"mean": -0.575, "standard_error": 0.079, "cells": 125, "mean_from_the_stack_with_no_layer": -0.315}, "r2SCAN": {"vacuum_step_hafnia_less_silica_eV": -0.799, "slab_gap_eV": 2.916, "highest_filled_state_shares": {"O": 0.94, "Si": 0.02, "Hf": 0.03, "Nb": 0.0, "Li": 0.02}, "lowest_empty_state_shares": {"O": 0.29, "Si": 0.01, "Hf": 0.02, "Nb": 0.67, "Li": 0.0}, "threshold_shift_V": -0.177, "largest_force_left_eV_per_angstrom": 0.101, "dopants": {"Li": {"effective_coordination_number": 3.06, "oxygen_bond_angstrom": 1.915, "share_of_its_oxygens_on_Si": 0.42, "share_of_its_oxygens_on_Hf": 0.42}, "Nb": {"effective_coordination_number": 5.23, "oxygen_bond_angstrom": 1.951, "share_of_its_oxygens_on_Si": 0.53, "share_of_its_oxygens_on_Hf": 0.24}}, "Si_O_Si_bridges": 41, "oxygens_on_one_Si": 14, "O_O_bonds": 0}, "structure_from_the_learned_potentials": {"cell_angstrom": [10.5, 10.5, 29.0], "elements": "O O O O O O Si O Si Si Si O O O O O Si Si Si O O O O O O Si Si Si O O O Si O O O O Si O O O O Si O O O O Si Si O O Si Si O O Si O O O O O Si Si Si Si O O O Si O O O Si O O Hf O O Hf O Hf O O O Hf O Hf O O O O Hf O Hf Hf Hf Hf O O O O O O Hf O O O Hf O Hf O O O O Hf O O Hf Hf O O O Hf O O Hf O Hf O O O Hf Hf O O O Hf Hf O O O O Hf O O O O O O O O Nb O Li Nb Li O O O O Li O Nb Li Nb", "tags": "10111001101101000101001001100010000101111001000010001111001111100101010121112212222122111221211121121122211112112222121221122112211122122111222111111111111111111111", "positions_angstrom": [[7.934, 2.634, 10.07], [5.072, 6.774, 6.709], [6.021, 8.895, 10.972], [7.817, 4.893, 11.554], [1.766, 8.701, 12.193], [7.881, 7.636, 6.372], [1.552, 8.604, 6.714], [7.783, 10.227, 9.67], [2.994, 5.928, 9.862], [4.148, 9.952, 6.547], [9.464, 1.545, 12.895], [4.324, 8.287, 12.927], [2.979, 3.093, 6.616], [3.613, 2.728, 12.357], [3.766, 5.393, 8.439], [9.77, 1.144, 8.804], [4.413, 2.364, 6.848], [7.888, 1.109, 17.15], [8.202, 1.289, 9.207], [3.616, 7.247, 10.633], [1.189, 4.68, 8.198], [5.832, 3.13, 6.54], [2.066, 0.726, 12.359], [2.469, 7.542, 7.579], [9.342, 5.638, 5.651], [9.511, 6.557, 14.581], [3.601, 1.158, 12.077], [9.357, 4.074, 6.097], [6.7, 7.83, 8.563], [0.802, 9.751, 7.578], [1.406, 6.42, 9.906], [0.252, 5.694, 9.059], [4.373, 0.968, 5.999], [9.897, 6.681, 8.059], [2.63, 5.498, 6.116], [8.255, 7.591, 10.658], [3.447, 0.871, 9.001], [9.651, 2.81, 11.87], [0.744, 9.964, 10.224], [4.492, 4.77, 13.784], [9.364, 6.511, 12.91], [7.42, 2.819, 6.82], [1.883, 1.278, 8.818], [6.649, 6.944, 12.595], [0.444, 3.66, 6.009], [4.423, 2.023, 8.436], [1.805, 4.212, 6.741], [0.62, 0.262, 8.817], [10.115, 2.091, 14.308], [3.784, 10.035, 8.139], [9.432, 7.019, 6.518], [6.34, 7.835, 6.986], [2.546, 6.358, 12.875], [9.805, 4.752, 9.998], [7.219, 8.675, 9.898], [1.064, 4.116, 13.154], [8.34, 2.939, 5.411], [7.462, 1.465, 7.753], [4.706, 0.55, 13.094], [3.872, 0.673, 10.551], [3.023, 7.682, 12.109], [8.086, 6.528, 11.913], [5.912, 8.428, 12.52], [3.541, 6.37, 7.164], [8.438, 3.956, 7.496], [7.87, 1.27, 12.975], [2.795, 9.296, 5.842], [8.836, 3.775, 10.847], [5.598, 9.187, 6.422], [10.141, 0.13, 12.463], [0.24, 7.899, 5.975], [1.044, 10.1, 11.811], [7.691, 3.03, 21.57], [0.166, 7.56, 15.045], [2.334, 6.351, 19.4], [3.022, 8.323, 16.372], [7.69, 10.032, 21.571], [3.852, 1.277, 22.068], [8.658, 6.135, 17.761], [1.187, 6.526, 23.163], [7.734, 1.279, 23.528], [10.219, 6.528, 21.769], [10.218, 3.028, 21.771], [7.856, 9.896, 19.453], [2.481, 4.776, 23.539], [1.187, 3.026, 23.163], [5.82, 2.802, 18.744], [3.625, 3.31, 17.711], [8.479, 1.303, 20.012], [7.734, 4.778, 23.526], [6.441, 3.025, 23.157], [0.999, 9.474, 18.392], [9.104, 4.777, 22.055], [7.651, 3.118, 19.493], [5.017, 4.758, 18.386], [2.549, 10.149, 19.454], [0.041, 1.276, 23.584], [1.182, 4.563, 19.336], [9.035, 0.063, 17.709], [5.294, 1.275, 23.589], [0.776, 10.302, 15.949], [6.635, 9.435, 13.56], [1.187, 10.025, 23.163], [0.04, 4.778, 23.585], [2.44, 6.53, 21.582], [8.053, 6.795, 15.111], [10.212, 4.966, 17.984], [6.537, 4.928, 19.755], [2.334, 2.87, 19.357], [10.217, 10.026, 21.772], [10.11, 5.066, 15.271], [3.726, 1.398, 19.962], [4.965, 10.026, 21.776], [6.441, 6.525, 23.157], [2.482, 1.28, 23.54], [5.294, 8.275, 23.588], [4.798, 8.117, 17.619], [9.104, 1.277, 22.056], [2.527, 1.152, 17.744], [2.439, 3.031, 21.58], [7.692, 6.53, 21.57], [7.523, 6.679, 19.313], [0.867, 6.657, 17.927], [2.482, 8.279, 23.537], [3.853, 8.276, 22.066], [6.443, 8.488, 19.171], [0.511, 0.876, 17.542], [5.294, 4.776, 23.588], [7.733, 8.278, 23.525], [5.622, 8.691, 16.027], [4.639, 1.376, 17.857], [1.133, 8.43, 16.564], [0.04, 8.275, 23.585], [4.965, 3.026, 21.776], [6.632, 0.521, 18.011], [6.441, 10.025, 23.158], [9.105, 8.276, 22.055], [8.909, 8.257, 19.919], [3.176, 8.201, 19.889], [6.095, 6.463, 17.827], [4.966, 6.525, 21.774], [3.852, 4.776, 22.067], [2.439, 10.032, 21.581], [3.641, 4.734, 19.972], [2.619, 3.483, 15.019], [8.335, 2.617, 17.561], [3.148, 4.677, 10.866], [4.256, 9.95, 18.359], [3.65, 6.298, 17.963], [7.577, 0.85, 15.586], [0.67, 3.509, 14.968], [4.947, 1.543, 15.78], [7.217, 5.906, 16.424], [6.373, 0.914, 14.099], [4.126, 8.84, 14.943], [0.961, 1.416, 19.568], [6.047, 2.815, 13.941], [0.488, 3.117, 16.903], [9.096, 4.591, 19.745], [6.188, 4.45, 12.865], [5.631, 4.4, 16.328], [4.622, 3.414, 15.219], [7.161, 8.392, 15.161], [2.87, 4.468, 12.752]]}, "structure_after_r2SCAN": {"cell_angstrom": [10.5, 10.5, 29.0], "elements": "O O O O O O Si O Si Si Si O O O O O Si Si Si O O O O O O Si Si Si O O O Si O O O O Si O O O O Si O O O O Si Si O O Si Si O O Si O O O O O Si Si Si Si O O O Si O O O Si O O Hf O O Hf O Hf O O O Hf O Hf O O O O Hf O Hf Hf Hf Hf O O O O O O Hf O O O Hf O Hf O O O O Hf O O Hf Hf O O O Hf O O Hf O Hf O O O Hf Hf O O O Hf Hf O O O O Hf O O O O O O O O Nb O Li Nb Li O O O O Li O Nb Li Nb", "tags": "10111001101101000101001001100010000101111001000010001111001111100101010121112212222122111221211121121122211112112222121221122112211122122111222111111111111111111111", "positions_angstrom": [[7.915, 2.642, 10.039], [5.072, 6.774, 6.709], [6.011, 8.867, 10.938], [7.825, 4.865, 11.532], [1.772, 8.675, 12.17], [7.881, 7.636, 6.372], [1.552, 8.604, 6.714], [7.785, 10.223, 9.66], [2.996, 5.902, 9.873], [4.148, 9.952, 6.547], [9.432, 1.497, 12.803], [4.333, 8.236, 12.896], [2.979, 3.093, 6.616], [3.588, 2.709, 12.318], [3.766, 5.393, 8.439], [9.77, 1.144, 8.804], [4.413, 2.364, 6.848], [7.948, 0.852, 16.964], [8.202, 1.289, 9.207], [3.619, 7.236, 10.608], [1.189, 4.68, 8.198], [5.832, 3.13, 6.54], [2.035, 0.708, 12.326], [2.469, 7.542, 7.579], [9.342, 5.638, 5.651], [9.538, 6.5, 14.508], [3.57, 1.142, 12.05], [9.357, 4.074, 6.097], [6.7, 7.83, 8.563], [0.802, 9.751, 7.578], [1.41, 6.413, 9.899], [0.252, 5.694, 9.059], [4.373, 0.968, 5.999], [9.897, 6.681, 8.059], [2.63, 5.498, 6.116], [8.265, 7.584, 10.638], [3.447, 0.871, 9.001], [9.687, 2.753, 11.778], [0.753, 9.931, 10.198], [4.437, 4.744, 13.857], [9.394, 6.452, 12.839], [7.42, 2.819, 6.82], [1.883, 1.278, 8.818], [6.645, 6.897, 12.543], [0.444, 3.66, 6.009], [4.423, 2.023, 8.436], [1.805, 4.212, 6.741], [0.62, 0.262, 8.817], [10.062, 2.032, 14.222], [3.784, 10.035, 8.139], [9.432, 7.019, 6.518], [6.34, 7.835, 6.986], [2.558, 6.333, 12.862], [9.801, 4.745, 9.973], [7.228, 8.671, 9.892], [1.005, 4.146, 13.104], [8.34, 2.939, 5.411], [7.462, 1.465, 7.753], [4.68, 0.503, 13.03], [3.864, 0.647, 10.535], [3.023, 7.652, 12.084], [8.095, 6.496, 11.874], [5.914, 8.389, 12.482], [3.541, 6.37, 7.164], [8.438, 3.956, 7.496], [7.834, 1.274, 12.834], [2.795, 9.296, 5.842], [8.84, 3.76, 10.821], [5.598, 9.187, 6.422], [10.108, 0.071, 12.408], [0.24, 7.899, 5.975], [1.032, 10.064, 11.788], [7.784, 2.844, 21.38], [0.209, 7.492, 14.94], [2.423, 6.175, 19.204], [3.025, 8.19, 16.302], [7.783, 9.845, 21.381], [3.945, 1.09, 21.877], [8.694, 5.992, 17.606], [1.28, 6.339, 22.972], [7.827, 1.092, 23.338], [10.312, 6.341, 21.579], [10.311, 2.841, 21.581], [7.922, 9.697, 19.283], [2.574, 4.59, 23.349], [1.28, 2.839, 22.973], [5.937, 2.621, 18.544], [3.792, 3.174, 17.338], [8.598, 1.104, 19.814], [7.827, 4.591, 23.336], [6.534, 2.838, 22.967], [1.012, 9.4, 18.28], [9.197, 4.59, 21.865], [7.778, 2.922, 19.303], [5.147, 4.587, 18.227], [2.613, 10.002, 19.278], [0.134, 1.089, 23.393], [1.287, 4.417, 19.115], [9.074, -0.226, 17.502], [5.387, 1.088, 23.398], [0.838, 10.256, 15.851], [6.641, 9.403, 13.494], [1.28, 9.838, 22.973], [0.133, 4.591, 23.395], [2.533, 6.343, 21.391], [8.081, 6.793, 15.011], [10.289, 4.88, 17.8], [6.659, 4.716, 19.596], [2.408, 2.715, 19.174], [10.31, 9.839, 21.582], [10.094, 5.01, 15.239], [3.825, 1.253, 19.769], [5.058, 9.839, 21.586], [6.534, 6.338, 22.966], [2.574, 1.093, 23.35], [5.387, 8.088, 23.398], [4.822, 7.932, 17.534], [9.197, 1.09, 21.865], [2.563, 1.073, 17.621], [2.532, 2.844, 21.39], [7.784, 6.343, 21.38], [7.591, 6.51, 19.183], [0.925, 6.576, 17.81], [2.575, 8.092, 23.347], [3.946, 8.089, 21.876], [6.483, 8.322, 19.076], [0.496, 0.795, 17.439], [5.387, 4.589, 23.398], [7.826, 8.091, 23.335], [5.656, 8.433, 15.932], [4.731, 1.196, 17.7], [1.151, 8.362, 16.466], [0.133, 8.088, 23.395], [5.058, 2.839, 21.586], [6.689, 0.314, 17.849], [6.534, 9.838, 22.967], [9.198, 8.089, 21.865], [8.99, 8.071, 19.731], [3.263, 8.029, 19.662], [6.144, 6.317, 17.755], [5.058, 6.338, 21.584], [3.945, 4.589, 21.877], [2.532, 9.845, 21.391], [3.736, 4.518, 19.768], [2.577, 3.386, 14.874], [8.489, 2.325, 17.386], [3.147, 4.663, 10.877], [4.3, 9.803, 18.181], [3.714, 6.074, 17.758], [7.608, 0.649, 15.409], [0.644, 3.435, 14.863], [5.025, 1.413, 15.655], [7.239, 5.874, 16.296], [6.341, 0.909, 13.983], [4.162, 8.569, 14.877], [1.026, 1.312, 19.448], [6.007, 2.791, 13.881], [0.542, 3.042, 16.795], [9.209, 4.398, 19.55], [6.173, 4.557, 12.978], [5.818, 4.31, 16.183], [4.602, 3.341, 15.268], [7.245, 8.428, 15.084], [2.857, 4.433, 12.781]]}, "run_times": ["melt and quench of 2 cells with the learned potential PET-MAD, 64 runs (164 atoms): 2,127 to 5,883 s each on 4 vCPUs (AMD EPYC, Intel Xeon).", "r²SCAN relaxation, 125 runs (164 atoms): 100 to 627 s each on 16 vCPUs (AMD EPYC, Intel Xeon).", "HSE06 single point, 4 runs (164 atoms): 667 to 823 s each on 16 vCPUs (AMD EPYC, Intel Xeon)."]}